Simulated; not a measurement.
{"reaction": "[Sn(CH₃N₅)(OH)(H₂O)₂]⁺ + CH₂N₅⁻ ⇌ [Sn(CH₂N₅)(CH₃N₅)(OH)] + 2 H₂O", "what": "Binding of CH₂N₅⁻, to give Sn(II) with 2 × 5-aminotetrazolate, at a net charge of 0", "ligand": {"name": "5-aminotetrazolate", "as_a_neutral_molecule": "CH₃N₅", "SMILES_without_its_movable_protons,_and_with_its_donors_numbered": "Nc1[n-:1][n:2][n:3][n:4]1"}, "about": "An equilibrium in water at 25 °C and infinite dilution, of the sort that decides what wet etches, cleans and polishes dissolve and keep in solution. A complex here has one central atom, and is given in its lowest form found, with whatever number of bound waters that has. Ions and ligands are crossed to fill series, so many of these species would really precipitate, polymerise or react further, or form too slowly to be seen, and none of that is considered.", "series": ["Binding of CH₂N₅⁻, to give M(II) with 2 × 5-aminotetrazolate, at a net charge of 0", "Binding of L, with a charge of −1, to give Sn(II) with 2 × L, at a net charge of 0", "Binding of CH₂N₅⁻, to give Sn(II) with n × 5-aminotetrazolate, at a net charge of +2 − n"], "method": {"solvent": "There are two models of the water, both inside a continuum. The fuller one gives each solute 12 explicit outer waters, beyond any that are bound to its centre. The other has no outer waters. The continuum has no hydrogen bonds, and hydrates small or highly charged ions too weakly, so without outer waters a reaction that neutralises charge is often too favourable by many powers of ten.", "structures": "The learned potential OrbMol-v2, with a cheap continuum and corrections from DFT, searched the number of bound waters, the donors, the protons' places, the shape and the conformation. The lowest forms were then relaxed in B3LYP-D4 by PySCF, in C-PCM water with SMD's radii, with def2-SVP on H to F, def2-TZVP on heavier atoms (less the main groups' f functions), and diffuse functions on N, chalcogens and halogens. They were ranked by their free energy in ωB97M-V, the main method, less 8 kJ/mol for each bound water, which is our estimate of its gain from outer waters. The lowest was given outer waters, as were any close second and any likely form with one or two more bound waters, which may last only among outer ones. The lowest of those was then taken, by that method and the potential's vibrations, or by DFT's own where those were in doubt. It's used in every method. The model with no outer waters uses the form from which that cluster was begun, which needn't be its own lowest. Except under its clusters, a species is described below as it is with no outer waters.", "outer_waters": "The learned potential searched about 250 arrangements of the outer waters on that form, and B3LYP-D4 relaxed the whole of the likeliest cluster in which the solute keeps its protons and ligands. Its vibrations are from one-sided differences of DFT's forces, less the potential's estimate of their anharmonic error. A solute X has the chemical potential of X(H₂O)₁₂, less that of (H₂O)₁₂ at a twelfth of the liquid's concentration. One minimum so stands for the liquid's many arrangements. Bound waters may come off as it relaxes, which leaves more than 12 outer ones, and those further ones are subtracted at water's own chemical potential. The solute's conformation isn't searched again among the waters, so it may keep an inner hydrogen bond that they would really open. A free ligand, or an ion with only water's ligands, usually has the mean of two or three independent searches. Any CCSD(T) value with outer waters is ωB97M-V's, plus what CCSD(T) changes in the reaction without them, in which each proton is for this counted as H₃O⁺ less H₂O. There is none if a species has another form among the waters.", "free_energies": "All methods share the terms for nuclear motion: a rigid rotor with B3LYP-D4's unscaled harmonic vibrations, from differences of its forces, with Grimme's free-rotor entropy for modes under about 100 cm⁻¹. Small imaginary wavenumbers, which waters' nearly free turns often give, count as real. The terms include the spin's multiplicity and the symmetry number, which for a complex and its clusters is that of its donors on the nearest ideal polyhedron, halved if it's chiral and its ligand isn't. A linear complex has the whole molecule's, if that is larger. Other forms, conformers and orbital degeneracy aren't counted. Solutes are at 1 mol/L, and water is the pure liquid.", "energies": "Final energies are single points by PySCF, in the def2-TZVPD basis with density fitting, in SMD's continuum of water at 25 °C, with SMD18's radii for Br and I and at least 2 Å for each metal. Elements past Kr have def2's scalar-relativistic core potentials, and there is no other relativity, no spin–orbit coupling and no counterpoise correction. The second continuum is C-PCM, with 1.2 times the van der Waals radii (1.32 Å for H, and at least 2.4 Å for metals) and no surface tensions. The values in a vacuum are on the same structures. There most ions with two or more negative charges don't bind their last electrons, which only the basis holds in. CCSD(T) is a composite estimate of its basis limit in a vacuum, with ωB97M-V's solvation energy added: Hartree–Fock in quadruple zeta, MP2's correlation extrapolated from triple and quadruple zeta (both by PySCF), and Psi4's DLPNO-CCSD(T) less its local MP2 in triple zeta, with its normal cut-offs, but for a tight one on pairs and looser ones on triples. The bases are jun-cc-pV(n+d)Z for H, B to F and Al to Cl, cc-pwCVnZ for the d block, and aug-cc-pwCVnZ less its highest diffuse shell for the heavier p block, with core potentials from Cu on. The d block's outer cores and the heavier p block's d shells are correlated, and other cores are frozen. On 14 small reactions of ours, the local approximation was 0.014 eV (0.6% of their mean size) from canonical CCSD(T) on average, and at most 0.04 eV (3%), and bound every complex a little too weakly.", "water": "With outer waters, a water molecule's chemical potential is the step from (H₂O)₁₂ to (H₂O)₁₃, by the means of about 16 searches of each. Without them, it's that of one molecule in the continuum, at 55.34 mol/L.", "properties": "Charges, spins and Wiberg's bond orders are of ωB97M-V's orbitals in SMD, in intrinsic atomic orbitals that are built on the free atoms' Hartree–Fock orbitals. The frontier levels are that calculation's too, where the lowest empty one is often a diffuse state, and the dipole is about the centre of mass.", "tests": "Of 464 species that were searched again with twice the starts, 13 came out over 14 kJ/mol lower with outer waters, which is 2.5 powers of ten in a constant, and 13 as much higher. The largest fall was 25 kJ/mol. Of 925 searches of outer waters on ions that had several, 1 ended over 25 kJ/mol above their middle one, or the lower of two. Such a stray is left out, but wouldn't be noticed in a complex with a ligand, which nearly always has only one. In 189 reactions with no outer waters, ωB97M-V/def2-QZVPPD was 2.9 kJ/mol from the main method on average (4.2% of their free energies' mean size). In 189 reactions with no outer waters, ωB97M-V by Psi4 was 0.9 kJ/mol from the main method on average (1.3% of their free energies' mean size).", "runs": "The runs below include those on rival forms, whose warnings needn't apply to the forms that are used."}, "free_energy's_parts_kJ_per_mol": {"ωB97M-V energy in a vacuum": -411.2, "ωB97M-V SMD solvation": 374.7, "B3LYP-D4 nuclear motion, with spin and symmetry": 3.2, "total with no outer waters": -33.3, "ωB97M-V change to the model with outer waters": 2.8, "total with 12 outer waters": -30.5}, "species": [{"species": "[Sn(CH₃N₅)(OH)(H₂O)₂]⁺", "spin": "singlet", "coordination_number": 4, "shape": "distorted seesaw", "opposite_each_other": ["H₂O and H₂O"], "bonds_to_the_centre": [{"donor": "ring N (like atom 1) of CH₃N₅", "B3LYP-D4_lengths_Å": [2.315], "ωB97M-V_bond_orders": [0.43]}, {"donor": "OH", "B3LYP-D4_lengths_Å": [2.094], "ωB97M-V_bond_orders": [0.62]}, {"donor": "H₂O", "B3LYP-D4_lengths_Å": [2.521, 2.563], "ωB97M-V_bond_orders": [0.23, 0.21]}], "ωB97M-V_charges_e": {"Sn": 1.11, "CH₃N₅": 0.21, "OH": -0.56, "H₂O, on average": 0.12}, "the_ligands'_movable_protons_are_on": {"ring N (like atom 1)": 1}, "most_positive_proton": {"on": "O", "ωB97M-V_charge_e": 0.429, "B3LYP-D4_bond_length_Å": 0.972}, "ωB97M-V_levels_eV": {"highest filled": -9.573, "lowest empty": 0.623}, "ωB97M-V_dipole_D": 8.88, "ωB97M-V_SMD_solvation_energy_kJ_per_mol": -305.2, "CCSD_T1_diagnostic": 0.0144, "B3LYP-D4_zero_point_energy_kJ_per_mol": 328.2, "symmetry_number": 1, "searched": {"relaxations by the learned potential": 220, "constitutions ranked by DFT": 32, "forms that DFT began to relax": 9}, "other_forms": [{"form": "[Sn(CH₃N₅)(OH)(H₂O)]⁺", "spin": "singlet", "shape": "trigonal pyramidal", "donors": {"ring N (like atom 1) of CH₃N₅": 1, "OH": 1, "H₂O": 1}, "the_ligands'_movable_protons_are_on": {"ring N (like atom 1)": 1}}, {"form": "[Sn(CH₂N₅)(H₂O)₄]⁺", "spin": "singlet", "shape": "square pyramidal", "donors": {"ring N (like atom 1) of CH₂N₅": 1, "H₂O": 4}}], "forms_compared_with_outer_waters": {"about": "Each is from its own search, and as DFT left it. Their free energies are by ωB97M-V and the learned potential's vibrations, and are unsure by about 10 kJ/mol. ", "forms": [{"form": "[Sn(CH₃N₅)(OH)(H₂O)₂]⁺", "spin": "singlet", "shape": "seesaw", "donors": {"ring N (like atom 1) of CH₃N₅": 1, "OH": 1, "H₂O": 2}, "the_ligands'_movable_protons_are_on": {"ring N (like atom 1)": 1}, "free_energy_kJ_per_mol": 0}, {"form": "[Sn(CH₃N₅)(OH)(H₂O)]⁺", "spin": "singlet", "shape": "trigonal pyramidal", "donors": {"ring N (like atom 1) of CH₃N₅": 1, "OH": 1, "H₂O": 1}, "the_ligands'_movable_protons_are_on": {"ring N (like atom 1)": 1}, "free_energy_kJ_per_mol": 4}, {"form": "[Sn(CH₃N₅)(OH)(H₂O)₃]⁺", "spin": "singlet", "shape": "square pyramidal", "donors": {"ring N (like atom 1) of CH₃N₅": 1, "OH": 1, "H₂O": 3}, "the_ligands'_movable_protons_are_on": {"ring N (like atom 1)": 1}, "free_energy_kJ_per_mol": 19}]}, "its_clusters_with_outer_waters": [{"hydrogen_bonds_given_to_the_outer_waters": 7, "hydrogen_bonds_taken_from_them": 3, "ωB97M-V_charge_on_them_e": 0.27, "B3LYP-D4_bonds_to_the_centre_Å": {"ring N (like atom 1) of CH₃N₅": [2.336], "OH": [2.09], "H₂O": [2.523, 2.555]}, "ωB97M-V_chemical_potential_less_that_with_no_outer_waters_kJ_per_mol": 8.1}]}, {"species": "CH₂N₅⁻", "spin": "singlet", "most_positive_proton": {"on": "N", "ωB97M-V_charge_e": 0.323, "B3LYP-D4_bond_length_Å": 1.018}, "ωB97M-V_most_negative_donor's_charge_e": -0.46, "ωB97M-V_levels_eV": {"highest filled": -8.246, "lowest empty": 1.527}, "ωB97M-V_dipole_D": 6.86, "ωB97M-V_SMD_solvation_energy_kJ_per_mol": -283.6, "CCSD_T1_diagnostic": 0.0136, "B3LYP-D4_zero_point_energy_kJ_per_mol": 131.9, "symmetry_number": 1, "searched": {"relaxations by the learned potential": 176, "constitutions ranked by DFT": 1, "forms that DFT began to relax": 3}, "its_clusters_with_outer_waters": [{"hydrogen_bonds_given_to_the_outer_waters": 1, "hydrogen_bonds_taken_from_them": 5, "ωB97M-V_charge_on_them_e": -0.41, "ωB97M-V_chemical_potential_less_that_with_no_outer_waters_kJ_per_mol": 4.0}, {"hydrogen_bonds_given_to_the_outer_waters": 1, "hydrogen_bonds_taken_from_them": 6, "ωB97M-V_charge_on_them_e": -0.39, "ωB97M-V_chemical_potential_less_that_with_no_outer_waters_kJ_per_mol": 0.6}, {"hydrogen_bonds_given_to_the_outer_waters": 2, "hydrogen_bonds_taken_from_them": 6, "ωB97M-V_charge_on_them_e": -0.38, "ωB97M-V_chemical_potential_less_that_with_no_outer_waters_kJ_per_mol": 3.7}]}, {"species": "[Sn(CH₂N₅)(CH₃N₅)(OH)]", "spin": "singlet", "coordination_number": 3, "shape": "distorted trigonal pyramidal", "bonds_to_the_centre": [{"donor": "ring N (like atom 1) of CH₂N₅", "B3LYP-D4_lengths_Å": [2.252], "ωB97M-V_bond_orders": [0.49]}, {"donor": "ring N (like atom 1) of CH₃N₅", "B3LYP-D4_lengths_Å": [2.34], "ωB97M-V_bond_orders": [0.41]}, {"donor": "OH", "B3LYP-D4_lengths_Å": [2.103], "ωB97M-V_bond_orders": [0.61]}], "ωB97M-V_charges_e": {"Sn": 1.05, "CH₂N₅": -0.71, "CH₃N₅": 0.2, "OH": -0.55}, "the_ligands'_movable_protons_are_on": {"ring N (like atom 1)": 1}, "most_positive_proton": {"on": "N", "ωB97M-V_charge_e": 0.391, "B3LYP-D4_bond_length_Å": 1.021}, "ωB97M-V_levels_eV": {"highest filled": -8.755, "lowest empty": 0.66}, "ωB97M-V_dipole_D": 18.86, "ωB97M-V_SMD_solvation_energy_kJ_per_mol": -152.5, "CCSD_T1_diagnostic": 0.0153, "B3LYP-D4_zero_point_energy_kJ_per_mol": 343.0, "symmetry_number": 0.5, "searched": {"relaxations by the learned potential": 308, "constitutions ranked by DFT": 32, "forms that DFT began to relax": 9}, "other_forms": [{"form": "[Sn(CH₂N₅)₂(H₂O)₂]", "spin": "singlet", "shape": "seesaw", "donors": {"ring N (like atom 2) of CH₂N₅": 1, "ring N (like atom 1) of CH₂N₅": 1, "H₂O": 2}}, {"form": "[Sn(CH₂N₅)(CH₃N₅)(OH)(H₂O)]", "spin": "singlet", "shape": "seesaw", "donors": {"ring N (like atom 2) of CH₂N₅": 1, "ring N (like atom 1) of CH₃N₅": 1, "OH": 1, "H₂O": 1}, "the_ligands'_movable_protons_are_on": {"ring N (like atom 2)": 1}}], "B3LYP-D4_harmonic_wavenumbers_cm⁻¹": "21 28 62 82 114 139 150 165 183 193 199 234 308 321 335 415 435 443 445 574 604 668 670 688 750 755 766 770 781 1034 1043 1064 1095 1102 1118 1124 1151 1187 1189 1340 1342 1461 1471 1483 1546 1552 1625 1698 3299 3469 3577 3631 3638 3800", "B3LYP-D4_atoms_Å": "Sn 0.000 0.000 0.000; N 3.330 -1.539 0.587; C 3.018 -0.448 1.342; N 1.851 0.228 1.263; N 1.957 1.270 2.122; N 3.121 1.216 2.680; N 3.823 0.155 2.224; H 4.100 -2.104 0.933; H 2.529 -2.063 0.231; N 1.943 -1.700 -2.732; C 2.113 -0.386 -2.621; N 1.511 0.428 -1.734; N 1.939 1.687 -1.978; N 2.760 1.699 -2.952; N 2.890 0.419 -3.377; H 1.434 -2.150 -1.957; H 2.543 -2.238 -3.349; O 0.564 -2.002 -0.315; H 3.506 0.177 -4.154; H -0.199 -2.595 -0.229", "forms_compared_with_outer_waters": {"about": "Each is from its own search, and as DFT left it. Their free energies are by ωB97M-V and the learned potential's vibrations, and are unsure by about 10 kJ/mol. ", "forms": [{"form": "[Sn(CH₂N₅)(CH₃N₅)(OH)]", "spin": "singlet", "shape": "trigonal pyramidal", "donors": {"ring N (like atom 1) of CH₂N₅": 1, "ring N (like atom 1) of CH₃N₅": 1, "OH": 1}, "the_ligands'_movable_protons_are_on": {"ring N (like atom 1)": 1}, "free_energy_kJ_per_mol": 0}, {"form": "[Sn(CH₂N₅)₂(H₂O)₃]", "spin": "singlet", "shape": "square pyramidal", "donors": {"ring N (like atom 2) of CH₂N₅": 1, "ring N (like atom 1) of CH₂N₅": 1, "H₂O": 3}, "free_energy_kJ_per_mol": 28}]}, "its_clusters_with_outer_waters": [{"hydrogen_bonds_given_to_the_outer_waters": 2, "hydrogen_bonds_taken_from_them": 4, "ωB97M-V_charge_on_them_e": -0.13, "B3LYP-D4_bonds_to_the_centre_Å": {"ring N (like atom 1) of CH₂N₅": [2.302], "ring N (like atom 1) of CH₃N₅": [2.327], "OH": [2.096]}, "ωB97M-V_chemical_potential_less_that_with_no_outer_waters_kJ_per_mol": -4.4}], "the_first_cluster's_B3LYP-D4_atoms_Å": "Sn 0.000 0.000 0.000; N 1.765 -2.185 2.547; C 1.938 -0.848 2.644; N 1.287 0.077 1.908; N 1.705 1.277 2.360; N 2.554 1.097 3.308; N 2.742 -0.222 3.520; H 2.482 -2.768 2.967; H 1.362 -2.506 1.661; N 3.430 -1.343 -0.544; C 3.228 -0.073 -0.883; N 2.047 0.575 -0.944; N 2.300 1.839 -1.361; N 3.551 1.997 -1.552; N 4.160 0.825 -1.262; H 2.599 -1.884 -0.285; H 4.376 -1.636 -0.267; O 0.665 -1.986 -0.069; H 5.193 0.689 -1.387; H 0.101 -2.541 -0.630; O 6.855 0.361 -1.489; H 7.327 1.156 -1.120; H 7.237 0.193 -2.364; O 6.169 -1.643 0.380; H 6.515 -0.983 -0.258; H 6.000 -1.131 1.204; O 7.875 2.514 -0.231; H 7.088 2.561 0.369; H 7.847 3.330 -0.754; O 5.014 1.073 6.641; H 4.621 1.786 6.089; H 4.421 0.295 6.503; O 6.800 3.090 3.901; H 7.050 2.208 4.253; H 6.569 2.912 2.963; O 3.844 4.292 2.003; H 2.906 4.183 1.716; H 3.824 4.132 2.964; O 6.996 0.485 4.889; H 6.331 0.635 5.615; H 7.721 -0.025 5.280; O 5.531 -0.120 2.620; H 4.639 -0.300 2.978; H 6.101 0.011 3.414; O 4.109 3.021 4.745; H 5.039 3.026 4.418; H 3.625 2.348 4.209; O 5.734 2.381 1.411; H 4.960 2.976 1.551; H 5.520 1.500 1.797; O 3.431 -1.120 6.062; H 4.001 -1.899 5.974; H 3.219 -0.852 5.130; O 1.215 3.801 1.278; H 0.599 4.284 1.850; H 1.277 2.894 1.671"}], "run_times": ["a search by a learned potential (OrbMol-v2, with a cheap continuum), with single points and forces by B3LYP-D4 in C-PCM water in PySCF, 2 runs (21 to 26 atoms): 489 to 1,085 s each on 16 vCPUs (AMD EPYC, Intel Xeon).", "relaxation of the likeliest forms by B3LYP-D4 in C-PCM water, in PySCF (21 atoms): 1,187 s on 8 vCPUs (AMD EPYC).", "a search by a learned potential (OrbMol-v2, with a cheap continuum), with single points by B3LYP-D4 in C-PCM water in PySCF, 2 runs (3 to 8 atoms): 18 to 96 s each on 8 vCPUs (AMD EPYC).", "relaxation of the likeliest forms by B3LYP-D4 in C-PCM water, in PySCF, 2 runs (3 to 8 atoms): 17 to 67 s each on 4 vCPUs (AMD EPYC).", "vibrations by B3LYP-D4 in C-PCM water, in PySCF, 2 runs (3 to 8 atoms): 5 to 66 s each on 4 vCPUs (AMD EPYC).", "def2-TZVPD single points in PySCF, in four functionals in SMD water, and in ωB97M-V also in C-PCM and a vacuum, 8 runs (3 to 21 atoms): 11 to 999 s each on 4 vCPUs (AMD EPYC, Intel Xeon).", "vibrations by B3LYP-D4 in C-PCM water, in PySCF, 6 runs (15 to 23 atoms): 180 to 1,007 s each on 16 vCPUs (AMD EPYC, Intel Xeon).", "a search for forms with more bound waters by a learned potential (OrbMol-v2, with a cheap continuum), with single points by B3LYP-D4 in C-PCM water in PySCF, 2 runs (21 to 26 atoms): 72 to 127 s each on 8 vCPUs (AMD EPYC, Intel Xeon).", "a search of outer waters by a learned potential (OrbMol-v2, with a cheap continuum), 9 runs (44 to 62 atoms): 627 to 1,654 s each on 32 vCPUs (AMD EPYC, Intel Xeon).", "relaxation with outer waters by B3LYP-D4 in C-PCM water, in PySCF, 7 runs (44 to 57 atoms): 413 to 1,527 s each on 16 vCPUs (AMD EPYC, Intel Xeon).", "def2-TZVPD single points in PySCF, in three functionals in SMD water, 5 runs (54 to 62 atoms): 803 to 1,179 s each on 32 vCPUs (AMD EPYC).", "def2-TZVPD single points in PySCF, in three functionals in SMD water, 4 runs (44 to 51 atoms): 691 to 1,028 s each on 16 vCPUs (AMD EPYC, Intel Xeon).", "vibrations with outer waters by B3LYP-D4 in C-PCM water, in PySCF, 8 runs (44 to 56 atoms): 1,327 to 2,866 s each on 32 vCPUs (AMD EPYC, Intel Xeon).", "relaxation of the likeliest forms by B3LYP-D4 in C-PCM water, in PySCF (26 atoms): 644 s on 16 vCPUs (AMD EPYC).", "def2-TZVPD single points in PySCF, in four functionals in SMD water, and in ωB97M-V also in C-PCM and a vacuum, 2 runs (23 atoms): 631 to 674 s each on 8 vCPUs (Intel Xeon).", "relaxation with outer waters by B3LYP-D4 in C-PCM water, in PySCF, 2 runs (59 to 62 atoms): 1,813 to 2,116 s each on 32 vCPUs (AMD EPYC)."]}